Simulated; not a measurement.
{"formula": "Na2MnSnCl6", "space_group": "R3", "property": "magnetic ground state among collinear orders", "method": {"name": "r²SCAN+U+rVV10 (U = 1.7 eV on Mn)", "program": "dft", "known_error": "On oxides and halides with a U in our tests, it told rightly whether a magnet has a net moment or is an antiferromagnet in 158 of 184, missed measured ordered moments by 0.3 μB on average, and gave an order to 10 of 11 that really have none. Its competing phases and elements may have used any of our builds. Put on one zero, their energies agreed within 0.13 meV per atom in nine of ten, but about one magnetic run in fifty ended in another state."}, "notes": ["The moments are spins alone, and a site's is that within a sphere whose radius is about 0.4 of its atom's shortest bond.", "The values with spin–orbit coupling rest on a further run, with no atom moved and the spins started along c. All the others leave it out.", "In our tests on five chlorides and bromides, the gap in r²SCAN with a U was up to 1.5 eV too narrow.", "With spin–orbit coupling a gap in r²SCAN+U+rVV10 is usually too narrow, so it needn't be nearer the real one than the gap without."], "caution": "Some of these results are doubtful; see the notes after them.", "structure": {"cell": {"a": 6.839, "c": 18.466}, "sites": [["Na", "3a", 0, 0, 0], ["Na", "3a", 0, 0, 0.4922], ["Mn", "3a", 0, 0, 0.6921], ["Sn", "3a", 0, 0, 0.1969], ["Cl", "9b", 0.0062, 0.363, 0.4278], ["Cl", "9b", 0.041, 0.6682, 0.2688]], "relaxed_in": "r²SCAN+U+rVV10 (U = 1.7 eV on Mn)", "starting_structure": "a calculated one from the Alexandria database"}, "values": {"magnetic_order": "antiferromagnetic", "kind_of_order_is_decided_in_this_method": true, "net_moment_μB_per_formula_unit": 0.0, "site_moments_μB": {"Mn": [4.48, -4.48]}, "with_spin_orbit": {"sizes_of_spin_moments_μB": {"Mn": 4.48}}, "without_it_on_the_same_k_points": {"sizes_of_spin_moments_μB": {"Mn": 4.48}}, "list_of_orders": [{"order": "the ground state's order (spins opposed in 2/3 of the Mn–Mn pairs at 6.84 Å and 1/3 at 7.31 Å)", "energy_meV_per_magnetic_atom": -2.8}, {"order": "spins opposed in none of the Mn–Mn pairs at 6.84 Å and all at 7.31 Å", "energy_meV_per_magnetic_atom": -2.6}, {"order": "spins opposed in 2/3 of the Mn–Mn pairs at 6.84 Å and 2/3 at 7.31 Å", "energy_meV_per_magnetic_atom": -0.5}, {"order": "parallel spins", "energy_meV_per_magnetic_atom": 0}]}, "ground_state": {"method": "r²SCAN+U+rVV10", "program": "dft", "energy_above_hull_meV_per_atom": 39}, "notes_on_the_results": {"notes": ["By their coarse meshes of k-points, the list's energies can be several meV off.", "Spins are opposed in 2/3 of the Mn–Mn pairs at 6.84 Å and in 1/3 at 7.31 Å. The spins form alternating (101) layers, 5.6 Å apart. With its spins parallel, the net moment is 5.00 μB per formula unit, which counts the spin outside the spheres too.", "This is the lowest state found from four collinear starts. The list's distances and energies, per Mn, are from rougher runs with fewer k-points, on the structure relaxed from parallel spins. With the full k-points, and relaxed only where that promised a gain, this state lies 1.5 meV per Mn below parallel spins. Relaxing this order promised next to no gain, so its structure is the one to which the parallel start relaxed."]}}